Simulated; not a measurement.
{"formula": "CsNdS2", "space_group": "P6_3/mmc", "property": "electronic permittivity and Born charges", "method": {"name": "HSE06 perturbation theory, with the ions held, on the structure from r²SCAN+rVV10", "program": "our DFT code", "known_error": "In our tests of HSE06 on 19 crystals without moments, the electronic permittivity was typically 2% from the measured one, and at worst 35% too low, but no tested crystal had 4f in the core."}, "notes": ["The indices and the reflectance, at normal incidence, hold well below the gap and above the vibrations, and the polarisability is by Clausius and Mossotti's relation. A single permittivity is a mean over directions, and the single index and the reflectance follow from the mean electronic permittivity. The principal indices are listed lowest first, and the birefringence is their spread.", "Tensors have x along a and y in the plane of a and b, and a Born tensor is that of the atom at its site's listed position, with a row for each direction of the field.", "The structure's stability wasn't tested in HSE06.", "The remaining notes are on the crystal's structure and ground state.", "Nd is calculated as trivalent, with its 4f electrons held in the core, so their moment and levels are left out. Its PAW file is pslibrary's, regenerated with an added f projector that was set by agreement with VASP.", "The gap in r²SCAN+rVV10 is usually too narrow, but the 4f levels that are left out, above all Pr's and Tb's, can really lie inside a wide gap, and make the real one narrower still."], "values": {"electronic_permittivity": 4.52, "refractive_index": 2.13, "principal_refractive_indices": [2.032, 2.17, 2.17], "birefringence": 0.138, "reflectance_below_the_gap": 0.13, "electronic_polarisability_Å3_per_formula_unit": 15.9, "electronic_permittivity_tensor": [[4.71, 0, 0], [0, 4.71, 0], [0, 0, 4.13]], "born_charges_e": [{"site": "Cs", "mean": 1.38, "tensor": [[1.05, 0, 0], [0, 1.05, 0], [0, 0, 2.05]]}, {"site": "Nd", "mean": 3.66, "tensor": [[4.4, 0, 0], [0, 4.4, 0], [0, 0, 2.19]]}, {"site": "S", "mean": -2.52, "tensor": [[-2.72, 0, 0], [0, -2.72, 0], [0, 0, -2.12]]}]}, "structure": {"cell": {"a": 4.204, "c": 16.089}, "sites": [["Cs", "2c", "1/3", "2/3", 0.25], ["Nd", "2a", 0, 0, 0], ["S", "4f", "1/3", "2/3", 0.5946]], "relaxed_in": "r²SCAN+rVV10", "starting_structure": "a calculated one from the Materials Project"}, "ground_state": {"method": "r²SCAN+rVV10", "program": "our DFT code", "energy_above_hull_meV_per_atom": 0, "magnetic_order_without_4f_moments": "none"}, "run_times": {"this_property": ["Our DFT code, HSE06 single point (8 atoms, 50 k-points): 27 s on 16 vCPUs (AMD EPYC).", "Our DFT code, HSE06 DFPT permittivity and Born charges with their ground state (8 atoms, 50 k-points, 72-point k-mesh for the field's response in a reduced basis, 200-point k-mesh for the sum of the electric susceptibility, 9-point k-mesh for the exact exchange in that response): 8.8 min on 32 vCPUs (Intel Xeon).", "Together these used 4.8 vCPU-hours."]}}